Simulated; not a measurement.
{"formula": "Ba5Cr5O14", "space_group": "C2/m", "property": "magnetic ground state among collinear orders", "method": {"name": "r²SCAN+U (U = 1 eV on Cr)", "program": "dft", "known_error": "On oxides and halides with a U in our tests, it told rightly whether a magnet has a net moment or is an antiferromagnet in 158 of 184, missed measured ordered moments by 0.3 μB on average, and gave an order to 10 of 11 that really have none."}, "notes": ["The moments are spins alone, and a site's is that within a sphere whose radius is about 0.4 of its atom's shortest bond.", "A label such as Cr1 counts that element's sites, in the structure's order.", "In our tests on oxides, the gap in r²SCAN with a U missed measured ones by 0.5 eV on average, and was about as often too wide as too narrow.", "With a U, an order of the d orbitals can distort a crystal far more than it really does."], "caution": "Some of these results are doubtful; see the notes after them.", "structure": {"cell": {"a": 9.958, "b": 5.726, "c": 11.945, "beta": 90.3}, "sites": [["Ba", "2a", 0, 0, 0], ["Ba", "4i", 0.332, 0, 0.5781], ["Ba", "4i", 0.3346, 0, 0.2304], ["Cr", "2c", 0, 0, 0.5], ["Cr", "4i", 0.0038, 0, 0.2899], ["Cr", "4i", 0.332, 0, 0.8665], ["O", "4i", 0.1529, 0, 0.3972], ["O", "4i", 0.1658, 0, 0.8064], ["O", "4i", 0.3324, 0, 0.008], ["O", "8j", 0.0723, 0.2241, 0.6004], ["O", "8j", 0.0842, 0.2498, 0.1918]], "relaxed_in": "r²SCAN+U (U = 1 eV on Cr)", "starting_structure": "a calculated one from the Materials Project"}, "values": {"magnetic_order": "ferrimagnetic", "kind_of_order_is_decided_in_this_method": true, "net_moment_μB_per_formula_unit": 0.0, "site_moments_μB": {"Cr1": 1.59, "Cr2": -2.33, "Cr3": 1.41}, "list_of_orders": [{"order": "the ground state's order (spins opposed in all of the Cr1–Cr2 pairs at 2.54 Å, all of the Cr2–Cr3 pairs at 3.80 Å, all at 3.83 Å and none of the Cr3–Cr3 pairs at 4.60 Å)", "energy_meV_per_magnetic_atom": -61}, {"order": "spins opposed in all of the Cr1–Cr2 pairs at 2.54 Å, all of the Cr2–Cr3 pairs at 3.80 Å, all at 3.83 Å and all of the Cr3–Cr3 pairs at 4.60 Å", "energy_meV_per_magnetic_atom": -59}, {"order": "spins opposed in half of the Cr1–Cr2 pairs at 2.54 Å, all of the Cr2–Cr3 pairs at 3.80 Å, all at 3.83 Å and all of the Cr3–Cr3 pairs at 4.60 Å", "energy_meV_per_magnetic_atom": -49}, {"order": "parallel spins", "energy_meV_per_magnetic_atom": 0}]}, "measured": ["The measured magnetic order is antiferromagnetic, with ferromagnetic layers antiparallel to their neighbours, at 5 K, by neutron diffraction, on a powder (Arévalo-López and Attfield, Journal of Solid State Chemistry, 2015).", "A real order can be non-collinear, or repeat over a longer distance than any of the few arrangements that are calculated."], "ground_state": {"method": "r²SCAN+U", "program": "dft", "energy_above_hull_meV_per_atom": 0}, "notes_on_the_results": {"notes": ["By their coarse meshes of k-points, the list's energies can be several meV off.", "The crystal's structure is within 0.1 Å of space group P-3m1.", "The crystal's relaxation began in space group P-3m1 with 24 atoms in the primitive cell, and didn't keep that symmetry.", "Spins are opposed in all of the Cr1–Cr2 pairs at 2.51 Å. The pairs that O bridges at over 140° are Cr–O–Cr at 3.79 Å (167°) and 3.82 Å (169°), all opposed.", "No state is clearly lower than this one, of those found from 36 collinear starts. The list's distances and energies, per Cr, are from rougher runs with fewer k-points, on the structure relaxed from parallel spins. With the two compared states relaxed and with the full k-points, this state lies 77 meV per Cr below parallel spins. The list leaves out further states, from −45 up.", "The electrons with a U may settle in several states, and this is the lowest that a search found in this cell. The orbitals with a U have less symmetry than the starting structure, and the atoms were free to follow. A run that starts from free atoms' orbitals, with high parallel spins, ends instead in a metal. Before DFT's relaxation, which may have begun from a structure that a learned potential had relaxed, that lies 2 meV per atom above the lowest state that a search of the orbitals finds."]}}